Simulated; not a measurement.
{"formula": "NaCaHCl2", "space_group": "P4/nmm", "property": "refractive index and optical absorption", "method": {"name": "r²SCAN by independent particles, moved to HSE06's gap, without excitons, local fields, phonons or spin–orbit coupling", "program": "dft", "known_error": "In our tests on 54 crystals with direct gaps over 1.2 eV, it missed the refractive index measured below the gap by 3% on average, while Abbe numbers were about a quarter too high, and absorption near the edge was often only half the measured."}, "notes": ["The onsets rest on HSE06's gap, which is too narrow in such halides, and leave out excitons, which lower a real edge and so take back part of that error. In our tests on five, that gap lay from 1.5 eV under the measured edge of absorption to 0.3 above it.", "The remaining notes are on the crystal's structure and ground state.", "The gap in r²SCAN is typically 20 to 30% too narrow, by our tests."], "structure": {"origin_choice": 2, "cell": {"a": 3.835, "c": 12.981}, "sites": [["Na", "2c", 0.25, 0.25, 0.398], ["Ca", "2c", 0.25, 0.25, 0.8989], ["H", "2a", 0.75, 0.25, 0], ["Cl", "2c", 0.25, 0.25, 0.1832], ["Cl", "2c", 0.25, 0.25, 0.6145]], "relaxed_in": "r²SCAN", "starting_structure": "a calculated one from the Alexandria database"}, "values": {"refractive_index_at_long_wavelengths": 1.73, "electronic_permittivity": 2.98, "refractive_index_at_589_nm": 1.75, "refractive_index_at_589_nm_by_polarisation": {"across c": 1.76, "along c": 1.75}, "birefringence_at_long_wavelengths": 0.01, "birefringence_at_589_nm": 0.009, "abbe_number": 37, "onset_of_direct_absorption_at_1_per_μm_eV": 5.28, "onset_above_band_gap_eV": 0.0, "onset_of_direct_absorption_at_10_per_μm_eV": 6.21, "direct_absorption_at_589_nm_per_μm": 0, "efficiency_of_an_ideal_solar_cell_0.5_μm_thick_by_direct_absorption_percent": 0.0}, "ground_state": {"method": "r²SCAN", "program": "dft", "energy_above_hull_meV_per_atom": 20, "magnetic_order": "none"}, "notes_on_the_results": {"notes": ["Every transition is moved up by 0.75 eV, which makes the least direct gap 5.28 eV, as in HSE06. That is also its band gap.", "The transition across r²SCAN's least direct gap, at Z, is allowed: its Kane energy 2|p|²/m is 1.20 eV, as a mean over polarisations (0.00 across c and 3.6 along c).", "Some polarisation reaches 1 per μm at 5.28 eV, and at 6.17 eV all of them do, a spread of 0.89 eV. By axis, it is first reached at 6.17 eV across c and 5.28 eV along c.", "Up to 12 eV, the mean ε₂, smoothed by 0.1 eV, has peaks of 4.1 at 7.0 eV, 2.5 at 7.7 eV, 4.1 at 9.2 eV and 3.9 at 10.4 eV."]}, "run_times": {"this_property": ["HSE06 single point with band energies (10 atoms, 36 k-points, bands at 1 k-point): 8 s on 16 vCPUs (Intel Xeon).", "r²SCAN single point with independent-particle optics (10 atoms, 100 k-points, 50-point k-mesh for the optics, 82 bands, k·p interpolation between the k-points): 30 s on 4 vCPUs (Intel Xeon).", "r²SCAN single point with independent-particle optics (10 atoms, 100 k-points, 1 k-point for the optics, 33 empty bands): 10 s on 4 vCPUs (Intel Xeon).", "Together these used 4.8 vCPU-minutes."]}}